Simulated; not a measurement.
{"formula": "Zr3Co2Au", "space_group": "P4/mmm", "property": "relaxed structure and formation energy", "method": {"name": "r²SCAN", "program": "our DFT code", "known_error": "On magnetic metals in our tests, it missed measured formation enthalpies by 0.08 eV per atom and volumes by 2% on average. Its competing phases and elements may have used any of our builds. Put on one zero, their energies agreed within 0.13 meV per atom in nine of ten, but about one magnetic run in fifty ended in another state."}, "notes": ["A learned potential took the relaxation's first steps, and DFT finished it. No distortion of lower symmetry was looked for, except any that an order of spins or orbitals brings, so the crystal may be unstable against one.", "The values with spin–orbit coupling rest on a further run, with no atom moved and the spins started along c. All the others leave it out. In our tests on six compounds, our DFT code and VASP differed by 0.01 eV per atom on average in the coupling's effect on the formation energy.", "The hull is built from a list of measured and predicted phases of these elements, in the same method. Most of those were relaxed by a learned potential and then loosely by DFT, which in a few left the potential's cell as it was.", "In our tests the cohesive energies of 22 transition metals missed by 0.4 eV per atom on average, and a compound carries its elements' errors in proportion.", "The states at the Fermi level are averaged over about 0.1 eV.", "A label such as Zr1 counts that element's sites, in the structure's order.", "The formation energy is relative to ω-Zr (lower in r²SCAN than its usual form), ferromagnetic fcc Co (lower in r²SCAN than its usual form) and fcc Au.", "Our list of phases has no other structure of this formula, so none was compared.", "r²SCAN puts the magnetic metals Cr, Fe and Co too low in energy beside many of their compounds, so one that has been made can seem unstable, most of all where that element is among its competing phases. In our tests, the formation energies of CoSb, Co₂P, Zr₂Co, HfCo₂, FeGe, FeSi and Cr₃Si lay about 0.1 to 0.2 eV per atom above measured ones, but those of Pt's alloys with Cr or Fe (CrPt₃, FePt, FePt₃ and Fe₃Pt) lay about as far below.", "r²SCAN can give a metal moments that are too large, or that the real one lacks, and can choose the wrong order."], "caution": "Some of these results are doubtful; see the notes after them.", "structure": {"cell": {"a": 3.22, "c": 10.223}, "sites": [["Zr", "1a", 0, 0, 0], ["Zr", "2g", 0, 0, 0.3131], ["Co", "2h", 0.5, 0.5, 0.1551], ["Au", "1d", 0.5, 0.5, 0.5]], "relaxed_in": "r²SCAN", "before_relaxation": {"source": "a calculated one from the Alexandria database", "space_group": "P4/mmm", "cell": {"a": 3.158, "c": 10.587}, "sites": [["Zr", "1a", 0, 0, 0], ["Zr", "2g", 0, 0, 0.3069], ["Co", "2h", 0.5, 0.5, 0.1505], ["Au", "1d", 0.5, 0.5, 0.5]]}}, "values": {"formation_energy_eV_per_atom": -0.374, "energy_above_hull_meV_per_atom": 38, "cohesive_energy_eV_per_atom": 5.37, "band_gap_eV": 0.0, "states_at_fermi_level_per_eV_per_atom": 0.63, "unenhanced_sommerfeld_coefficient_mJ_per_K2_per_mol_of_atoms": 1.49, "density_g_per_cm3": 9.22, "volume_Å3_per_atom": 17.67, "magnetic_order": "antiferromagnetic", "kind_of_order_is_decided_in_this_method": false, "net_moment_μB_per_formula_unit": 0.0, "formation_energy_with_spin_orbit_eV_per_atom": -0.385, "band_gap_with_spin_orbit_eV": 0.0, "states_at_fermi_level_with_spin_orbit_per_eV_per_atom": 0.63, "dimensions_of_bonding": 3, "is_polar": false, "nearest_neighbours_Å": {"Zr–Co": 2.77, "Zr–Au": 2.97}, "neighbours": {"Zr1": "8 Co at 2.77 Å and 6 Zr (2 at 3.20 and 4 at 3.22 Å)", "Zr2": "4 Co at 2.79 Å, 4 Au at 2.97 Å and 5 Zr (1 at 3.20 and 4 at 3.22 Å)", "Co": "8 Zr (4 at 2.77 and 4 at 2.79 Å) and 5 Co (1 at 3.17 and 4 at 3.22 Å)", "Au": "8 Zr at 2.97 Å and 4 Au at 3.22 Å"}, "shortest_distances_of_other_pairs_Å": {"Co–Au": 3.53}, "lowest_mixture_of_other_formulas": [{"formula": "ZrCo", "space_group": "Pm-3m", "share_of_atoms": 0.667, "formation_energy_eV_per_atom": -0.318, "structure_is_from": "the Materials Project"}, {"formula": "ZrAu", "space_group": "P4/nmm", "share_of_atoms": 0.333, "formation_energy_eV_per_atom": -0.599, "structure_is_by_analogy": true}], "energy_above_that_mixture_meV_per_atom": 38}, "notes_on_the_results": {"notes": ["The magnetic order is undecided, since the lowest states are too close to rank with confidence."]}, "run_times": {"relaxation_and_ground_state": ["The learned potential PET-OMat, first guess at the structure, which DFT may not use (6 atoms): 8 s on 4 vCPUs (AMD EPYC).", "Our DFT code, r²SCAN single point, 17 runs: from 3 s (6 atoms, 288 k-points, light settings) to 18 s (12 atoms, 144 k-points, spin-polarised, light settings) on 4 vCPUs (AMD EPYC), summing to 2.8 min.", "Our DFT code, r²SCAN single point, 2 runs (spin-polarised): 10 s (12 atoms, 484 k-points) and 19 s (24 atoms, 96 k-points, light settings) on 16 vCPUs (AMD EPYC).", "Our DFT code, r²SCAN relaxation, 2 runs (spin-polarised): 12 s (6 atoms, 392 k-points, 6 steps) and 28 s (12 atoms, 196 k-points, 5 steps) on 16 vCPUs (Intel Xeon).", "Our DFT code, r²SCAN single point with band energies (12 atoms, 484 k-points, bands at 126 k-points, spin-polarised): 38 s on 16 vCPUs (Intel Xeon).", "Our DFT code, r²SCAN single point with density of states (12 atoms, 98 k-points, 784-point k-mesh for the density of states, spin-polarised): 13 s on 16 vCPUs (AMD EPYC).", "Our DFT code, r²SCAN+SOC single point with density of states (12 atoms, 98 k-points, 784-point k-mesh for the density of states): 1.8 min on 16 vCPUs (Intel Xeon).", "Together these used 72 vCPU-minutes."]}}